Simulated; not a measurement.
{"formula": "Ca3Sc2Si3O12", "space_group": "Ia-3d", "property": "dielectric response", "method": {"name": "r²SCAN perturbation theory, at 0 K", "program": "dft", "known_error": "In our tests against measurements, in r²SCAN, electronic permittivities under 5, in transition metals' compounds, were typically 10% off (4 crystals), and static ones under 20 were 4% off (85, mostly measured at room temperature)."}, "notes": ["The indices and the reflectance, at normal incidence, hold well below the gap and above the vibrations, and the polarisability is by Clausius and Mossotti's relation.", "Tensors have x along a and y in the plane of a and b, and a Born tensor is that of the atom at its site's listed position, with a row for each direction of the field.", "The listed frequencies are harmonic, at Γ and transverse, with each degenerate set given once. Stability away from Γ wasn't calculated.", "The remaining notes are on the crystal's structure and ground state.", "The gap in r²SCAN is typically 20 to 30% too narrow, by our tests."], "values": {"static_permittivity": 10.8, "electronic_permittivity": 3.33, "ionic_permittivity": 7.47, "refractive_index": 1.82, "principal_refractive_indices": [1.824, 1.824, 1.824], "birefringence": 0.0, "reflectance_below_the_gap": 0.085, "electronic_polarisability_Å3_per_formula_unit": 23.9, "static_permittivity_tensor": [[10.8, 0, 0], [0, 10.8, 0], [0, 0, 10.8]], "electronic_permittivity_tensor": [[3.33, 0, 0], [0, 3.33, 0], [0, 0, 3.33]], "born_charges_e": [{"site": "Ca", "mean": 2.39, "tensor": [[2.55, 0, 0], [0, 2.31, 0.14], [0, 0.14, 2.31]]}, {"site": "Sc", "mean": 3.84, "tensor": [[3.84, -0.31, -0.09], [-0.09, 3.84, -0.31], [-0.31, -0.09, 3.84]]}, {"site": "Si", "mean": 3.41, "tensor": [[3.69, 0, 0], [0, 3.27, -0.32], [0, 0.32, 3.27]]}, {"site": "O", "mean": -2.09, "tensor": [[-1.96, 0.07, -0.48], [0.13, -1.67, 0.04], [-0.53, 0.11, -2.64]]}], "infrared_active_frequencies_cm-1": [118, 149, 183, 205, 248, 278, 304, 322, 337, 352, 416, 479, 509, 591, 814, 830, 886], "permittivity_that_each_adds": [0.73, 0.04, 0.22, 1.02, 0.02, 0.0, 0.47, 2.01, 0.65, 0.64, 0.5, 0.0, 0.24, 0.0, 0.54, 0.14, 0.25], "other_optical_frequencies_cm-1": [131, 155, 161, 165, 171, 172, 172, 180, 186, 198, 217, 222, 225, 232, 244, 253, 254, 257, 258, 259, 267, 274, 278, 301, 305, 305, 307, 308, 315, 318, 319, 325, 338, 347, 347, 356, 363, 368, 370, 373, 375, 398, 416, 416, 421, 421, 442, 443, 471, 481, 484, 485, 500, 504, 541, 551, 552, 553, 560, 582, 599, 603, 628, 819, 821, 835, 836, 838, 846, 854, 855, 860, 862, 866, 873, 894, 913, 949, 966, 994], "highest_polar_longitudinal_frequency_cm-1": 982}, "structure": {"cell": {"a": 12.242}, "sites": [["Ca", "24c", 0.125, 0, 0.25], ["Sc", "16a", 0, 0, 0], ["Si", "24d", 0.375, 0, 0.25], ["O", "96h", 0.0402, 0.0504, 0.6586]], "relaxed_in": "r²SCAN", "starting_structure": "a measured one from the Crystallography Open Database"}, "ground_state": {"method": "r²SCAN", "program": "dft", "energy_above_hull_meV_per_atom": 0, "magnetic_order": "none"}, "notes_on_the_results": {"notes": ["Of the 7.47 that the ions add to the mean permittivity, 2.01 comes from the vibration at 322 cm⁻¹ (kinetic energy 64% O, 18% Sc and 11% Ca), 1.02 from that at 205 cm⁻¹ (54% Ca, 25% O and 16% Si) and 0.73 from that at 118 cm⁻¹ (51% Ca, 25% Sc and 17% O). The polar vibrations' mean frequency, weighted by what each adds and taken over inverse squares, is 243 cm⁻¹.", "The lowest optical vibration's kinetic energy is 51% Ca, 25% Sc and 17% O, and the highest one's 59% O and 41% Si.", "The structure's symmetry forbids piezoelectricity."]}, "run_times": {"this_property": ["r²SCAN DFPT Γ-point phonons, permittivity and Born charges with their ground state (80 atoms, 3×3×3 k-mesh, further k-points of its own for the field's response): 5.2 min on 16 vCPUs (AMD EPYC)."]}}